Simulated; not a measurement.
{"step": "SiClF2* → SiF2* + Cl*", "face": "CoSi(100)", "about": "Part of a network of reactions for the thermal atomic layer deposition of CoSi on itself. The slab was cut from the crystal at rev-vdW-DF2's lattice (a = 4.419 Å), and is 7.5 Å thick, with its lowest 50% of atoms held and Co and Si outermost. In rev-vdW-DF2 it had the lowest surface energy, by only 1 to 3%, of 29 endings of 6 low-index faces that aren't polar, each in its smallest cell, at chemical potentials midway between those of the film's equilibria with its two neighbouring solids. In rev-vdW-DF2's tests of this slab with Cl, CO and an adatom, a finer k-mesh than the energies' moved an energy of adsorption by up to 0.008 eV (0.5%), a wider cell (where the site was the same) by 0.005 eV (0.3%), and more held layers by 0.01 eV (0.7%), where the percentages are of those energies' mean size. The clean slab has no moment in rev-vdW-DF2, but r²SCAN+rVV10 has a magnetic state that is 20 meV an atom lower, which isn't used.", "method": "Plane-wave PAW DFT in our DFT code. rev-vdW-DF2 made the structures and vibrations, from starts that learned potentials proposed, and r²SCAN+rVV10, optB88-vdW and RPBE are single points on those structures. optB88-vdW is close kin to rev-vdW-DF2, so their agreement shows little, and RPBE has no dispersion, so it binds large fragments too weakly. A star marks what is adsorbed. Each fragment is alone in its cell on a clean face, where a film that grows is crowded and rough. Energies are electronic, with no zero-point energy unless they say so. The slab is Co48Si48, with its lowest 48 atoms held, in a cell of 1.17 nm² by 25 Å, with a dipole correction. Its k-mesh is 2×2 shifted for structures and 3×3 for energies, which are extrapolated from a Gaussian smearing of 0.2 eV. Each energy had a search for lower electronic states. rev-vdW-DF2's also tested for a magnet, and the other methods have spin only where it found one. Wavenumbers are with the slab held still, so by the reduced mass the stretch of a bond to one of its atoms is too low, by up to about half where that atom is much the lighter. Reactants and products are each at their lowest found, and apart, from runs that aren't among those timed here. Atoms count as bonded within 1.22 times the sum of their covalent radii plus 0.1 Å, and hollows of different stacking aren't told apart.", "search": "The learned potential PET-MAD began 18 scans and 40 guesses with the bonds half made, and refined the lowest, which it also tried at 24 other places. Another learned potential climbed from 32 copies of the lowest tops. DFT tried 4 of the lowest paths, and a lower one may exist. Moves between sites and conformers are taken to be faster than the step. One calculator jumped between all these structures, which is the likely cause of any warning on its trajectory's energy.", "known_errors": ["Against 15 barriers of small molecules on Ru, Rh, Ir and NiAl, derived from measurements (three are those of functionals that match molecular beams, one of them RPBE), the mean absolute error was 0.41 eV (46% of the mean size) in rev-vdW-DF2, 0.50 (55%) in r²SCAN+rVV10, 0.35 (39%) in optB88-vdW and 0.16 (18%) in RPBE. On average rev-vdW-DF2 put the 7 from the gas 0.56 eV (77%) too low, the 5 splittings on the surface 0.29 eV (31%) too low and the 3 recombinations 0.28 eV (22%) too high. In rev-vdW-DF2, 29 differences between them of over 0.2 eV (0.87 on average) were 58% off, and 86% had the right sign. So rev-vdW-DF2 missed our pass mark (0.2 eV and 25%, with differences under 50% off and 85% right in sign). RPBE met it. Trends between faces are barely tested. No measured case had a halogen, a precursor or a large ligand, or was on Mo or a silicide.", "A random 162 steps were searched again on PET-MAD alone, about three times as hard and from another seed. In rev-vdW-DF2 its top was over 0.1 eV lower (about 14% of a typical barrier) in 24, and that much higher in 11. Only 10 of the lower ones were converged saddles that lead to the products, and those were at most 0.5 eV lower.", "As a test of the program alone, VASP made r²SCAN+rVV10 single points on the same structures for 1099 steps of smaller fragments without spin. Its barriers differed from our DFT code's by a mean 0.004 eV (0.6% of their mean size), and by at most 0.03."], "outcome": "The top is a saddle that was converged on DFT's forces, with a negative curvature along its mode. DFT relaxations from its two sides gave the structures before and after it. Those could stop at 0.05 eV/Å, so either may be a shelf and no true minimum.", "top_above_the_reactants_eV": {"rev-vdW-DF2": 0.14, "r²SCAN+rVV10": 0.12, "optB88-vdW": 0.15, "RPBE": 0.12, "range": "0.03 eV, 23% of their mean size (0.03 eV without RPBE)"}, "reaction_energy_eV": {"rev-vdW-DF2": 0.19, "r²SCAN+rVV10": 0.2, "optB88-vdW": 0.22, "RPBE": 0.14, "range": "0.08 eV, 43% of their mean size (0.03 eV without RPBE)", "signs": "agree"}, "rates": {"about": "By transition-state theory, at kT/h over the highest in free energy of the top and the two sides, with no tunnelling, diffusion or count of equivalent paths. Where two fragments meet, a constant is per site, and is to be multiplied by both coverages. The adsorbate's atoms vibrate harmonically on a rigid slab, with imaginary modes and those under 50 cm⁻¹ raised to that, which understates the entropy of what is loosely bound.", "°C": [200, 300, 400], "forward": {"rev-vdW-DF2_zero_point_change_to_the_top_eV": -0.01, "rev-vdW-DF2_prefactor_over_the_top_at_300_°C_per_s": "7.5e+12", "log10_rate_constant_per_s": {"rev-vdW-DF2": [11.6, 11.8, 12.0], "r²SCAN+rVV10": [11.7, 12.0, 12.1], "optB88-vdW": [11.4, 11.7, 11.9], "RPBE": [11.7, 11.9, 12.1], "range": [0.3, 0.3, 0.2], "range_without_RPBE": [0.3, 0.3, 0.2]}}, "backward": {"rev-vdW-DF2_zero_point_change_to_the_top_eV": 0.0, "rev-vdW-DF2_prefactor_over_the_top_at_300_°C_per_s": "1.3e+12", "log10_rate_constant_per_s": {"rev-vdW-DF2": [12.8, 12.7, 12.6], "r²SCAN+rVV10": [13.0, 12.8, 12.7], "optB88-vdW": [12.9, 12.8, 12.7], "RPBE": [12.3, 12.3, 12.3], "range": [0.7, 0.5, 0.4], "range_without_RPBE": [0.2, 0.1, 0.1]}}}, "in_rev-vdW-DF2": {"apart": {"SiClF2*": "Si to 1 Co; Cl to 1 Co", "Cl*": "Cl to 1 Co and 1 Si", "SiF2*": "Si to 1 Co and 1 Si"}, "along_the_path": {"before": {"eV_against_the_top_on_the_structures_mesh": -0.09, "parting_Si2–Cl4_Å": 2.23, "bonded": "Si to 1 Co; Cl to 1 Si"}, "top": {"eV_against_the_top_on_the_structures_mesh": 0.0, "parting_Si2–Cl4_Å": 2.68, "bonded": "Si to 1 Co and 1 Si; Cl to 1 Si"}, "after": {"eV_against_the_top_on_the_structures_mesh": -0.04, "parting_Si2–Cl4_Å": 3.23, "bonded": "Si to 1 Co; Cl to 1 Co and 1 Si"}}, "at_the_top": {"bonds_to_the_slab_Å": {"Si2–Co(s)": [2.12], "Si2–Si(s)": [2.92], "Cl4–Si(s)": [2.29]}, "own_bonds_Å": {"F1–Si2": 1.6, "Si2–F3": 1.6, "Si2–Cl4": 2.68}, "bader_charge_e": -0.37, "bader_charges_e": {"F1": -0.85, "Si2": 1.98, "F3": -0.85, "Cl4": -0.65}, "work_function_eV": {"clean": 4.79, "with_it": 5.22}, "d_band_centre_of_the_bonded_atoms_when_clean_eV": -1.05, "largest_move_of_a_slab_atom_Å": 0.09, "wavenumbers_cm-1": "79i 33 63 71 126 182 194 207 269 374 835 870", "structure_Å": "F1 0.00 0.00 3.18; Si2 0.54 1.05 2.09; F3 1.27 2.16 2.99; Cl4 -1.81 2.33 2.18; Si(s) -1.36 1.76 0.00; Co(s) 0.76 0.77 0.00"}}, "notes": ["In rev-vdW-DF2, r²SCAN+rVV10, optB88-vdW the top lies below the reactants or the products, so the barrier is only the rise to the higher of those."], "run_times": ["a search for a fragment's poses with the learned potential PET-MAD (100 atoms): 487 s on 16 vCPUs (AMD EPYC).", "a search for a step's saddles with the learned potential PET-MAD (100 atoms): 816 s on 16 vCPUs (AMD EPYC).", "rev-vdW-DF2 search for a saddle and its ends in our DFT code, with the learned potential PET-MAD choosing the steps, 2 runs (100 atoms): 256 to 780 s each on 16 vCPUs (AMD EPYC).", "rev-vdW-DF2 relaxation of a slab in our DFT code (96 atoms): 26 s on 16 vCPUs (AMD EPYC).", "rev-vdW-DF2 single point on a slab in our DFT code, with a search for lower electronic states, 3 runs (96 to 100 atoms): 18 to 564 s each on 16 vCPUs (AMD EPYC).", "r²SCAN+rVV10 single point on a slab in our DFT code, with a search for lower electronic states, 2 runs (96 to 100 atoms): 142 to 173 s each on 16 vCPUs (AMD EPYC).", "optB88-vdW single point on a slab in our DFT code, with a search for lower electronic states, 2 runs (96 to 100 atoms): 42 to 135 s each on 16 vCPUs (AMD EPYC, Intel Xeon).", "RPBE single point on a slab in our DFT code, with a search for lower electronic states, 2 runs (96 to 100 atoms): 36 to 59 s each on 16 vCPUs (AMD EPYC).", "searches for saddles and their ends with a learned potential, and not DFT (100 atoms): 30 s on one shared H100.", "rev-vdW-DF2 force constants of an adsorbate by finite differences in our DFT code (100 atoms): 299 s on 16 vCPUs (AMD EPYC)."]}